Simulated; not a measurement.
{"formula": "Nb2Ni3Ru3", "space_group": "Pmmm", "property": "Bader charges", "method": {"name": "r²SCAN, with Bader's analysis of the density", "program": "our DFT code", "known_error": "In our tests on over 100 crystals, our DFT code's and VASP's mean charges of an element differed by 0.01 e in the median, and by about 0.3 e at most, in perchlorates, where our DFT code's match a calculation with all the electrons."}, "notes": ["Sites are numbered by element in the order of the structure's list, and are given only where an element's atoms differ by 0.05 e or more.", "A Bader charge is not an oxidation state: in a salt it's usually smaller, and in an alloy it also counts how the atoms share the space.", "Our own script averages the atoms' charges, and gives any maximum of the density on a bond between two like atoms of a non-metal or metalloid to those atoms.", "Electrons between the atoms, as in an electride, count as an atom's unless the density has a maximum there."], "caution": "The crystal's structure or ground state is in some doubt; see the notes after the results.", "structure": {"cell": {"a": 3.775, "b": 3.831, "c": 7.362}, "sites": [["Nb", "2q", 0, 0, 0.2472], ["Ni", "1e", 0, 0.5, 0], ["Ni", "2t", 0.5, 0.5, 0.2451], ["Ru", "1b", 0.5, 0, 0], ["Ru", "1d", 0.5, 0, 0.5], ["Ru", "1g", 0, 0.5, 0.5]], "relaxed_in": "r²SCAN", "starting_structure": "a calculated one from the Alexandria database"}, "values": {"mean_charges_e": {"Nb": 1.32, "Ni": -0.33, "Ru": -0.54}, "charges_of_unlike_sites_e": {"Ru1": -0.63, "Ru2": -0.51, "Ru3": -0.5}, "mean_basin_volumes_Å3": {"Nb": 12.1, "Ni": 11.9, "Ru": 15.5}}, "ground_state": {"method": "r²SCAN", "program": "our DFT code", "energy_above_hull_meV_per_atom": 3, "magnetic_order": "ferromagnetic", "kind_of_order_is_decided_in_this_method": false}, "notes_on_the_results": {"notes": ["The remaining notes are on the crystal's structure and ground state.", "The magnetic order is undecided, since the lowest states are too close to rank with confidence. DFT often gives a metal weak moments that the real one lacks, so this one's may not be real."]}, "run_times": {"this_property": ["Our DFT code, r²SCAN single point with Bader charges (8 atoms, 810 k-points, spin-polarised): 45 s on 16 vCPUs (AMD EPYC)."]}}